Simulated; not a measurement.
{"formula": "Na2CdTe2", "space_group": "Ibam", "property": "refractive index and optical absorption", "method": {"name": "r²SCAN+rVV10 by independent particles, moved to HSE06's gap, without excitons, local fields, phonons or spin–orbit coupling", "program": "dft", "known_error": "In our tests on 54 crystals with direct gaps over 1.2 eV, it missed the refractive index measured below the gap by 3% on average, while Abbe numbers were about a quarter too high, and absorption near the edge was often only half the measured."}, "notes": ["If p, d or f levels of Te form a band edge, spin–orbit coupling mixes them, which can shrink the spread between polarisations.", "The onsets share the error of HSE06's gap. In our tests on 150 semiconductors to which it gave 1 to 4 eV, HSE06 missed the measured gap by 0.3 eV on average, and was up to about 1 eV too narrow in ionic ones.", "The remaining notes are on the crystal's structure and ground state.", "The gap in r²SCAN+rVV10 is typically 20 to 30% too narrow, by our tests.", "With spin–orbit coupling a gap in r²SCAN+rVV10 is usually too narrow, so it needn't be nearer the real one than the gap without."], "caution": "Some of these results are doubtful; see the notes after them.", "values": {"refractive_index_at_long_wavelengths": 2.44, "electronic_permittivity": 5.94, "refractive_index_at_589_nm": 2.72, "refractive_index_at_589_nm_by_polarisation": {"along a": 2.68, "along b": 2.68, "along c": 2.79}, "birefringence_at_long_wavelengths": 0.081, "birefringence_at_589_nm": 0.116, "abbe_number": null, "onset_of_direct_absorption_at_1_per_μm_eV": 2.33, "onset_above_band_gap_eV": 0.1, "onset_of_direct_absorption_at_10_per_μm_eV": 3.01, "direct_absorption_at_589_nm_per_μm": 0, "efficiency_of_an_ideal_solar_cell_0.5_μm_thick_by_direct_absorption_percent": 15.2}, "structure": {"cell": {"a": 7.445, "b": 12.423, "c": 6.635}, "sites": [["Na", "8j", 0.1532, 0.3708, 0], ["Cd", "4a", 0, 0, 0.25], ["Te", "8j", 0.2322, 0.1255, 0]], "relaxed_in": "r²SCAN+rVV10", "starting_structure": "a calculated one from the Alexandria database"}, "ground_state": {"method": "r²SCAN+rVV10", "program": "dft", "energy_above_hull_meV_per_atom": 27, "magnetic_order": "none"}, "notes_on_the_results": {"notes": ["Every transition is moved up by 0.25 eV, which makes the least direct gap 2.23 eV, as in HSE06. That is also its band gap.", "The transition across r²SCAN+rVV10's least direct gap, at Γ, is allowed: its Kane energy 2|p|²/m is 3.11 eV, as a mean over polarisations (0.00 along a, 0.00 along b and 9.3 along c). Another strong transition lies only 0.08 eV higher, and isn't counted.", "Some polarisation reaches 1 per μm at 2.26 eV, and at 2.53 eV all of them do, a spread of 0.27 eV. By axis, it is first reached at 2.53 eV along a, 2.34 eV along b and 2.26 eV along c.", "Up to 9 eV, the mean ε₂, smoothed by 0.1 eV, has peaks of 7.2 at 3.9 eV and 10 at 5.0 eV.", "The mean index rises by 0.2957 from 656 to 486 nm, for an Abbe number of 5.8, which doesn't count, since the crystal absorbs at or near those wavelengths.", "Sunlight (AM1.5G) offers 10.1 mA/cm² above the band gap of 2.23 eV, of which a film 500 nm thick on a mirror, with no reflection at its front, absorbs 8.6. With only the radiative loss of a perfect absorber with that gap, a film's efficiency would be 15.2%.", "Spin–orbit coupling, which is left out, narrows the least direct gap by 0.24 eV, and may move the onsets by as much. The absorption at 589 nm could then be much stronger."]}, "run_times": {"this_property": ["HSE06 single point (10 atoms, 32 k-points): 10 s on 16 vCPUs (AMD EPYC).", "r²SCAN+rVV10 single point with independent-particle optics (10 atoms, 72 k-points, 36-point k-mesh for the optics, 124 bands, k·p interpolation between the k-points): 60 s on 4 vCPUs (AMD EPYC).", "r²SCAN+rVV10 single point with independent-particle optics (10 atoms, 72 k-points, 1 k-point for the optics, 20 empty bands): 32 s on 4 vCPUs (AMD EPYC).", "Together these used 8.8 vCPU-minutes."]}}